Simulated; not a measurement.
{"property": "binding of a point defect to a dislocation", "host": "Si", "host_structure": "diamond-cubic", "dislocation": "Frank partial of interstitial type", "burgers_vector": "1/3⟨111⟩, 3.14 Å long", "line": "⟨110⟩", "fault_plane": "{111}", "form": "5/7 ring, with every atom fourfold (rings as seen along the line)", "defect": "Pb in place of Si", "series": ["Substitutes for Si, and its vacancy, at the Frank partial of interstitial type in Si, by defect", "Pb in place of Si at the dislocations of Si, by dislocation", "Substitutional Pb at the Frank partial of interstitial type in diamond-cubic elements, by host"], "definition": "The defect's energy in the perfect crystal less that at its best place found at the core, each over the same cell without it, so that a positive value means attraction. The defect is defined by the atoms added and removed, and may take any shape. The main value has the Fermi level at the middle of each method's own gap, and on each side the charge that HSE06 makes stable there, among those found. The cores' own bands keep their filling.", "cell": "A periodic cell of 624 atoms, 15.4 Å long along the line, has two straight dislocations of opposite sign, joined by a ribbon of extrinsic stacking fault. Each lies 19 Å from the nearest other, and the cell was strained to cancel its mean stress, except along the line. One dislocation takes the defect.", "method": "Plane-wave PAW DFT in our DFT code, at 0 K, with no vibrations or spin–orbit coupling. Every run has a cutoff of 330 eV (the middle of its fade, and below the program's default for many elements) and Gaussian smearing of 0.01 eV. r²SCAN relaxed the structures, at its own lattice. The values in HSE06 and a dielectric-dependent r²SCAN hybrid (8.5% exact exchange, which is 1/ε∞ in r²SCAN) are single points on those. Each supercell's energy follows our DFT code's search for lower electronic states, magnetic ones included. The reference is a perfect supercell of 576 atoms with the same length along the line. Forces are under 0.02 eV/Å, at the k-point (¼, ¼, ¼). Charged cells have Kumagai and Oba's correction, with r²SCAN's static permittivity (a mean of 11.7), and the two cells are aligned by the potential at the atoms farthest from the cores. A charge counts only where our own test finds its carriers bound to the defect, and not spread through the cell or along a core. A carrier that only a hybrid's own relaxation would trap is missed.", "search": "At the core the learned potential PET-MAD made 66 relaxations, from unlike sites and from random leaps. At each charge of the main search another learned potential relaxed 46 starts. DFT relaxed 12 structures: the lowest of those and some sites picked for their strain or bonding, and at other charges its own lowest and some with a bond opened. The perfect crystal was searched likewise, with 3 in DFT.", "known_errors": "This kind of calculation missed its small check against measurements. In Si, r²SCAN binds neutral O 44% and neutral B 90% more strongly than measured, and neutral Au 53% more weakly, though measurements average over sites. A weaker check of sites, mostly against images of nitride alloys, passed with 9 of 10: in eight cases in GaN, AlN and diamond (four from one experiment) r²SCAN puts the solute on the observed side of the core, as its size alone would, and in GaN it picks the dislocation that gathers more Al, but not the one that gathers more Mg. Binding energies in other hosts, and the charge levels, are unchecked. In 15 repeats, a cell with 1.8 times the atoms changed r²SCAN's binding by 0.025 eV (3%) on average, and by up to 0.08 eV (20%) for a charged dopant in GaAs. In 5, a longer line changed it by 0.016 eV (1%) on average. In 29 random cases, two searches from different seeds, one twice as wide and neither with exchanges of atoms, gave main values within 0.05 eV in 25. For a vacancy and an interstitial in SiC they differed by 0.6 and 0.7 eV (19 and 66%). In 6 cases the energy at some charge differed by over 0.1 eV, so the other charges and the levels are less sure. On 67 bindings in 14 semiconductors, r²SCAN in VASP differed by 0.024 eV (2%) on average, and at most by 0.18 eV (43%), for Cu in InP. That leaves out five in which VASP ended in another spin state, and those in which it gave no value. In 58 tests of r²SCAN, PBEsol and RPBE on small cells, these settings gave forces within 0.5% of those at 600 eV with the default cores.", "charge": {"at_the_core": 0, "in_the_perfect_crystal": 0}, "binding_energy_eV": {"r²SCAN": 0.87, "HSE06": 0.86, "dielectric-dependent r²SCAN hybrid": 0.87}, "agreement": "All find attraction. They span 0.01 eV, or 1% of their mean size.", "by_charge": {"+2": {"r²SCAN at the core": "leaves holes in a band", "r²SCAN in the perfect crystal": "leaves holes in a band"}, "0": {"r²SCAN at the core": "4 Si at 2.62–2.73 Å, 0.0 μB", "r²SCAN in the perfect crystal": "4 Si at 2.58 Å, 0.0 μB", "binding_eV": {"r²SCAN": 0.87, "HSE06": 0.86}}, "−2": {"r²SCAN at the core": "leaves electrons in a band", "r²SCAN in the perfect crystal": "leaves electrons in a band"}}, "charge_levels": {"about": "Transitions between the charges that count, in eV above the perfect crystal's valence edge, so with no shallow, hydrogen-like ones. HSE06 has only the charges that r²SCAN makes stable in or near its gap, at the core or in the crystal. The core's are given only within the window in which the clean core stays neutral, as judged by the clean array's bands and by opening a bond to trap two carriers.", "r²SCAN": {"crystal's_gap": 0.77, "in_the_perfect_crystal": "none found", "window": [0.16, 0.42], "at_the_core": "none found", "binding_eV_with_the_Fermi_level_at_the_window's_ends": [0.87, 0.87]}, "HSE06": {"crystal's_gap": 1.15, "in_the_perfect_crystal": "none found", "window": [0.19, 0.8], "at_the_core": "none found", "binding_eV_with_the_Fermi_level_at_the_window's_ends": [0.86, 0.86]}}, "by_place": {"about": "r²SCAN's binding at each unlike place that it relaxed, with the charge 0 there and in the perfect crystal.", "columns": ["x from the core's middle (Å)", "y", "the clean site's volume (% over the crystal's)", "nearest atoms", "binding (eV)"], "rows": [[-2.8, 2.3, 10.2, "4 Si at 2.62–2.73 Å", 0.87], [-3.0, -0.1, 4.7, "5 Si at 2.64–3.30 Å", 0.77], [-2.0, -1.2, 5.0, "4 Si at 2.61–2.69 Å", 0.58], [0.1, -0.4, -2.9, "5 Si at 2.57–3.21 Å", 0.14], [8.2, 10.1, 0.0, "4 Si at 2.57–2.59 Å", 0.0, "between the dislocations"], [2.9, 0.8, -11.9, "4 Si at 2.52–2.60 Å", -0.77]]}, "structures_in_r²SCAN": {"about": "Of the main states. Atoms are given in Å from the guest, with z along the line, and at the core y normal to {111}. The crystal's nearest neighbours are 2.36 Å apart. A Löwdin charge depends on its basis, and suits only a comparison of the two places.", "clean_core": {"period_ang": 3.85, "in_7.70_ang_of_line": {"rings_of_3_4_5_or_7_atoms": {"5": 4, "7": 6}, "atoms_without_their_four_usual_neighbours": {}}, "shortest_and_longest_bonds_ang": {"Si–Si": [2.26, 2.54]}, "least_and_greatest_bond_angle_deg": [86, 133]}, "at_the_core": {"ang_from_the_core's_middle": 3.6, "side": "away from the extra half-plane (stretched)", "clean_site's_Voronoi_volume_percent_over_the_crystal's": 10.2, "clean_site's_neighbours": {"Si": 4}, "electron's_potential_energy_at_the_clean_site_over_the_far_atoms'_eV": -0.41, "nearest_atoms": "4 Si at 2.62–2.73 Å", "ang_off_its_site": 0.1, "host_atoms_that_moved_over_0.3_bonds": 0, "Lowdin_charge_e": 0.08, "moment_added_to_the_cell_muB": 0.0, "atoms": ["Pb 0.00 0.00 0.00", "Si -1.32 0.92 2.07", "Si -1.32 0.93 -2.08", "Si 2.21 1.55 -0.20", "Si -0.19 -2.70 0.35", "Si 3.29 0.92 1.74", "Si -0.06 0.09 -3.88", "Si -0.06 0.09 3.90", "Si 3.42 -1.38 1.36", "Si 0.88 -3.51 -1.55", "Si 2.90 -2.66 -0.62", "Si -3.53 0.01 -1.93", "Si -1.25 3.33 1.88", "Si -3.53 0.01 1.97", "Si 3.30 0.93 -2.16", "Si -1.25 3.34 -2.02", "Si -2.48 -3.26 0.18"]}, "in_the_perfect_crystal": {"nearest_atoms": "4 Si at 2.58 Å", "ang_off_its_site": 0.0, "host_atoms_that_moved_over_0.3_bonds": 0, "Lowdin_charge_e": 0.08, "moment_added_to_the_cell_muB": 0.0, "relaxation_volume_from_the_cell's_pressure_ang3": 14.3, "atoms": ["Pb 0.00 0.00 0.00", "Si 1.22 -0.86 2.10", "Si 1.22 -0.86 -2.10", "Si -2.43 -0.86 0.00", "Si 0.00 2.58 0.00", "Si 0.00 0.00 3.89", "Si 0.00 0.00 -3.90", "Si -3.38 0.00 1.95", "Si -2.26 -3.19 0.00", "Si -3.38 0.00 -1.95", "Si -1.13 3.19 1.95", "Si 2.26 3.19 0.00", "Si -1.13 3.19 -1.95", "Si 1.13 -3.19 1.95", "Si 3.39 0.00 1.95", "Si 1.13 -3.19 -1.96", "Si 3.39 0.00 -1.95"]}}, "run_times": ["r²SCAN relaxation of the host alone in the dipole's cell, with a search for lower electronic states, in our DFT code (624 atoms): 403 s on 32 vCPUs (AMD EPYC).", "a search of a defect's sites and shapes, with the learned potential PET-MAD, 2 runs (576 to 624 atoms): 171 to 276 s each on 16 vCPUs (AMD EPYC).", "r²SCAN relaxation of the defect in the dipole's cell, with a search for lower electronic states, in our DFT code, 12 runs (624 atoms): 510 to 1,395 s each on 32 vCPUs (AMD EPYC, Intel Xeon).", "relaxations with a learned potential, and not DFT, 6 runs (576 to 624 atoms): 3 to 12 s each on one shared H100.", "HSE06 single point of the defect in the dipole's cell, with a search for lower electronic states, in our DFT code (624 atoms): 56 s on one H200.", "HSE06 single point of the host alone in the dipole's cell, with a search for lower electronic states, in our DFT code (624 atoms): 51 s on one H200.", "r²SCAN relaxation of carriers that the clean core traps, in the dipole's cell, with a search for lower electronic states, in our DFT code, 2 runs (624 atoms): 420 to 443 s each on 32 vCPUs (AMD EPYC).", "dielectric-dependent r²SCAN hybrid single point of the defect in the dipole's cell, with a search for lower electronic states, in our DFT code (624 atoms): 66 s on one H200.", "dielectric-dependent r²SCAN hybrid single point of the host alone in the dipole's cell, with a search for lower electronic states, in our DFT code (624 atoms): 70 s on one H100.", "r²SCAN relaxation of the host alone in the perfect supercell, with a search for lower electronic states, in our DFT code (576 atoms): 321 s on 32 vCPUs (AMD EPYC).", "r²SCAN relaxation of the defect in the perfect supercell, with a search for lower electronic states, in our DFT code, 3 runs (576 atoms): 392 to 534 s each on 32 vCPUs (AMD EPYC).", "HSE06 single point of the defect in the perfect supercell, with a search for lower electronic states, in our DFT code (576 atoms): 47 s on one H200.", "HSE06 single point of the host alone in the perfect supercell, with a search for lower electronic states, in our DFT code (576 atoms): 47 s on one H100.", "dielectric-dependent r²SCAN hybrid single point of the defect in the perfect supercell, with a search for lower electronic states, in our DFT code (576 atoms): 61 s on one H200.", "dielectric-dependent r²SCAN hybrid single point of the host alone in the perfect supercell, with a search for lower electronic states, in our DFT code (576 atoms): 56 s on one H200."]}